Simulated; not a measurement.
{"film": "amorphous In–Zn oxide (In:Zn = 1:1)", "defect": "one added H", "method": "Plane-wave PAW DFT in VASP 6.6.1, with the potentials In_d, Ga_d_GW, Zn, O and H, at 450 eV, in a periodic amorphous cell of about 72 metal atoms, made self-consistent at the one k-point (¼, ¼, ¼). Each run begins with a rough one in PBEsol, which in a charged cell gives a BRMIX warning, as it starts from neutral atoms. Every run is a single point at a structure that r²SCAN relaxed in our DFT code, in a cell that a learned potential had quenched. A defect's structure is a minimum from a search about one site. It needn't be the lowest there, nor its charge the stable one. The cell has one defect for about 100 O, and a uniform background cancels any charge. Its O are matched to the perfect film's by the least movement, which also names any vacant site, and a distance from the defect is from the nearest of that site and its H. r²SCAN and LAK are meta-GGAs, and HSE06 is a screened hybrid. A shift is a core electron's binding energy, as XPS sees it, less its element's mean in the perfect cell. An initial-state shift has no hole, and is that of the depth of r²SCAN's 1s level, for the metals too. A shift with the hole comes from the cost in total energy of taking an electron from one atom's O 1s, In 3d, Ga 2p or Zn 2p shell and out of the cell, while the valence electrons relax, without spin, and the atoms and the other core electrons are held. That cost less the 1s level's depth is set against its mean over eight O, or two atoms of that metal, drawn at random from the perfect cell, and the difference is added to the initial-state shift. A defect's cell is aligned with the perfect one on the levels of the half of the atoms that lie furthest from the defect. The atoms described are any hydroxyl's O, the nearest metal to any H on metal and, where electrons are trapped, the nearby metal or pair of metals whose spheres gain most s electrons in r²SCAN. Beside an H, those must also match the metals that hold the electrons in our DFT code. If that leaves no O or no metal, the most changed one is added, which is that within 4 Å whose 1s level the defect moves most, up or down. In, Ga and Zn count as bonded to O within 2.65, 2.35 and 2.5 Å, and to H within 2.45, 2.2 and 2.25, and H to O within 1.3.", "film's_making": "The film is modelled by 7 cubic, periodic and stoichiometric cells of 162 atoms, with no surface and no hydrogen of their own. A learned potential cooled each from a melt, at 10 K/ps from 1,900 to 700 K, at no pressure. 5 more of this film's cells were dropped for beginning to crystallise. r²SCAN relaxed the cells to zero pressure, though a cube keeps a shear stress of about 1 GPa, and aged them: it put a vacancy (neutral, and +2) or a proton at each O, or a hydride beside each metal atom, relaxed, undid that and relaxed again, and kept any form that was over 0.04 eV lower with no O–O or metal–metal bond. A wider search can still find lower ones. A sputtered or ALD film isn't made so, and its structure may differ.", "known_errors": "An initial-state shift can have the wrong sign beside a defect: in our first 450 or so defects, r²SCAN's hole added 0.4 to 1.0 eV at a hydroxyl, and took 0.3 to 1.0 eV from a metal with trapped electrons, 0.2 ± 0.1 from a hydride's metal and 0.1 ± 0.2 from an O beside a vacancy. Beside a charged defect that was alone, with no free carriers, the shifts would be roughly 0.2 eV higher for each positive charge and lower for each negative one, which can be 100% of them, and that isn't added. The few drawn atoms leave the zero of the shifts with a hole unsure by about 0.04 eV, or 8% of a shift of 0.5 eV. In five defects' cells, a cutoff of 600 eV or four k-points moved r²SCAN's shifts by at most 0.01 eV, or 2% of their mean size. Between gases, such shifts were within about 5% of those of PySCF with all electrons, though each metal had only two or three gases. No larger cell was tried, and no second code has repeated a film.", "lab_check": "Against hydroxyls' measured O 1s shifts in eight crystalline hydroxides and oxyhydroxides, r²SCAN's were 14% (0.16 eV) off on average, mostly too small, which passes our bar of 25%. LAK's and HSE06's were 12% off. In amorphous InGaZnO₄, ZnGa₂O₄ and ZnAl₂O₄, seven separations of O 1s from a metal's line, less the same in that metal's own oxide, were 92% (0.23 eV) off in r²SCAN, which misses that bar, though the sources themselves scatter by 0.1 to 0.3 eV. The shifts of metal–metal bonds in GaSe and InSe had the right sign and were 33% too small, but are too few for a test. No shift at a vacancy or a hydride was checked.", "series": "XPS shifts: added H atoms in amorphous In–Zn oxide (In:Zn = 1:1)", "cell": {"name": "cell 1, site 74", "atoms_with_no_defect": "In36 Zn36 O90", "side_Å": 12.82, "film's_density_g/cm³": 6.32}, "charge": "+1", "hydrogen_is": "a hydroxyl", "atoms_within_4_Å_of_the_defect_or_described_below,_by_their_numbers_in_this_cell,_xyz_in_Å": "H 162: 0.00 0.00 0.00; O 74: 0.08 0.94 -0.33; O 140: 0.39 -1.51 0.73; In 10: 0.12 2.07 1.43; O 149: 0.10 -1.10 -2.45; In 20: 1.38 0.82 -2.15; In 30: 1.28 -2.17 -1.06; Zn 61: -1.58 1.59 -1.65; Zn 48: 1.06 -1.02 2.49; O 91: -2.67 0.02 -1.33; O 123: 2.70 -0.64 -1.20; Zn 59: -1.06 -2.76 1.09; O 144: -2.14 1.88 1.45; O 116: 0.87 0.92 3.05; O 124: -1.76 -2.93 -0.80; O 92: -0.26 1.50 -3.26; In 18: -2.00 -1.39 -2.81; In 26: -3.76 0.14 0.39; Zn 40: 3.73 -0.83 0.47; O 143: 2.22 2.86 1.41; O 153: -2.29 -2.04 2.40; O 82: 2.61 2.39 -1.68", "about_this_form": ["The film doesn't go back once this defect is undone, so its changes include a lasting rearrangement."], "atoms": [{"line": "O 1s of atom 74", "is": "a hydroxyl's O", "neighbours_(and_how_many_O_each_metal_has)": "In at 2.09 Å (5 O), Zn at 2.21 Å (5 O), In at 2.24 Å (6 O); H at 1.005 Å", "from_the_defect_Å": 1.0, "in_the_perfect_film": "Zn at 1.96 Å (4 O), In at 2.02 Å (5 O), In at 2.14 Å (6 O)", "moved_from_there_Å": 0.33, "initial-state_shift_in_r²SCAN_eV": 0.81, "of_which_the_change_from_the_perfect_film_eV": 1.16, "shift_with_the_hole_eV": {"r²SCAN": 1.46, "LAK": 1.58, "HSE06": 1.49}}, {"line": "In 3d of atom 18", "is": "the most changed metal within 4 Å", "neighbours": "O at 2.15, 2.16, 2.19, 2.20, 2.24 and 2.54 Å; nearest metal Zn at 3.18 Å", "from_the_defect_Å": 3.71, "in_the_perfect_film": "O at 2.14, 2.18, 2.18, 2.19, 2.21 and 2.32 Å; nearest metal Zn at 3.09 Å", "moved_from_there_Å": 0.24, "initial-state_shift_in_r²SCAN_eV": -0.03, "of_which_the_change_from_the_perfect_film_eV": 0.3, "shift_with_the_hole_eV": {"r²SCAN": 0.01, "LAK": 0.0, "HSE06": -0.01}}], "other_atoms_within_4_Å": {"columns": "the atom (and its neighbours), its distance from the defect in Å, its initial-state shift in r²SCAN, and the change in that from the perfect film, in eV", "rows": ["O 140 (InZn2) 1.72 -0.39 -0.04", "In 10 (5 O) 2.52 0.55 0.22", "O 149 (In3Zn) 2.69 -0.04 0.02", "In 20 (6 O) 2.69 -0.48 0.15", "In 30 (5 O) 2.73 0.04 0.22", "Zn 61 (5 O, was 4 O) 2.78 -0.26 -0.08", "Zn 48 (4 O) 2.89 -0.34 -0.09", "O 91 (In2Zn) 2.98 -0.14 0.17", "O 123 (In3Zn) 3.03 -0.01 0.16", "Zn 59 (4 O) 3.16 -0.41 -0.26", "O 144 (In3Zn, was In2Zn) 3.20 0.23 0.08", "O 116 (In3Zn) 3.30 0.48 -0.11", "O 124 (In3Zn, was In4) 3.51 -0.39 0.07", "O 92 (In2Zn2) 3.60 -0.46 -0.01", "In 26 (5 O, was 4 O) 3.78 0.43 0.10", "Zn 40 (4 O) 3.85 -0.09 -0.08", "O 143 (In2Zn2) 3.89 0.48 -0.05", "O 153 (InZn2) 3.90 -0.40 0.51", "O 82 (InZn2) 3.92 -0.39 -0.04"]}, "initial-state_shifts_in_r²SCAN_of_the_cell's_89_O_other_than_a_hydroxyl's": {"mean_change_from_the_perfect_film_of_the_11_within_4_Å_eV": 0.07, "greatest_eV": {"here": 0.56, "at_the_same_sites_in_the_perfect_film": 0.59}, "number_over_+0.8_eV": {"here": 0, "at_the_same_sites_in_the_perfect_film": 0}}, "rough_addition_to_the_shifts_beside_the_defect_if_it_were_alone,_with_no_background_or_free_carriers,_as_a_point_charge_in_the_film's_calculated_static_permittivity_eV": 0.18, "mean_seconds_for_one_hole_on_16_vCPUs,_with_the_last_two_starting_from_r²SCAN's_orbitals": {"the start in PBEsol": 217, "r²SCAN": 575, "LAK": 528, "HSE06": 2246}, "run_times": ["r²SCAN ground state, with core levels and field gradients, in VASP, 2 runs (162 to 163 atoms): 546 to 847 s each on 16 vCPUs (AMD EPYC, Intel Xeon).", "single points with a core hole in r²SCAN, then LAK, then HSE06, in VASP, 2 runs (163 atoms): 2,805 to 4,329 s each on 16 vCPUs (AMD EPYC, Intel Xeon).", "LAK ground state, with core levels and field gradients, in VASP (163 atoms): 950 s on 16 vCPUs (AMD EPYC).", "HSE06 ground state, with core levels and field gradients, in VASP (163 atoms): 1,557 s on 16 vCPUs (AMD EPYC)."]}